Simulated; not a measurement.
{"material": "amorphous Pr₀.₅Si₀.₅O₁.₀₇N₀.₄₆ on GaN", "family": "amorphous insulators on GaN and silicon carbide", "design": {"channel": "GaN", "host": "Si", "guest": "Pr", "share": 0.5, "nitrogen": 0.3}, "what": "one periodic stack of amorphous Pr₀.₅Si₀.₅O₁.₀₇N₀.₄₆ and GaN(0001), with two interfaces", "formula": "Ga120Pr22H18N142O53Si22", "method": "Quenched from the melt with the learned potential PET-MAD, and partly relaxed in r²SCAN (our DFT code) with the channel's inner planes held. The barriers use this stack's line-up, HSE06 edges for the channel, and dielectric-dependent PBE0 edges for the vibrating glass. The channel is two mirrored halves, whose backs are capped with hydrogen and face each other across a gap.", "check_against_measurements": {"summary": "Barriers for holes were compared with 18 photoemission values from three groups, mostly of simple oxides on GaN. A change of insulator within one group's values was 0.63 eV off, against 1.03 eV for predicting no change, but among the metal oxides alone it was hardly better than predicting no change. Barriers for electrons failed the same check (1.6 eV off, no better than no change), and oxynitrides, the interface's own dipole and the other properties are unchecked.", "properties": {"barrier for holes": {"bar": "missed, with an error in a change of 0.63 eV, where 0.5 was allowed and predicting no change gives 1.03", "least_change_taken_as_resolved": "0.65 eV"}}, "failed": {"barrier for electrons": "an error in a change of 1.63 eV, against a bar of 0.50 and 1.60 for predicting no change"}}, "known_limit": "Against 12 measured cases on GaN and SiC, ten of this method's conduction edges were within about 0.8 eV, as often high as low. MgO's was about 3 eV too low, and that of an oxide of Al and Ti 1.5 eV too high. So a change in the barrier for electrons between insulators was no better than predicting none. Where our DFT code holds a lanthanide's 4f shell in the core, it uses pslibrary's PAW files with an added f projector. That projector was set by agreement with VASP, so a repeat in VASP isn't wholly independent.", "caveats": ["The learned potential treated Pr as La. DFT has Pr with its 4f shell in the core, so the edges leave out any 4f levels.", "By our own rule, a cell is partly crystallised if its cations' strongest Bragg peak is over half a perfect crystal's. Glassy ones have 0.15 to 0.4 of it, and some lie between.", "The hybrid's gaps of these glasses can miss those of real films by about 2 eV either way. Silica's is 9.9 eV against a measured 8.9 (Afanas'ev and Stesmans, 2000), and MgO's barriers on GaN are 2.3 eV for holes and 0.1 for electrons, against a measured 1.2 and 2.8 (Supardan and colleagues, 2019)."], "against_photoemission": "This very pair wasn't compared. In the check's SiO₂ on GaN, the barrier for holes is within 0.1 eV of the median of 2 series of measurements (whose values span 1.2 eV). Nitrogen moves the valence edge, and this design may miss by another amount.", "quench_ps": 13.8, "partly_crystallised": false, "strongest_bragg_peak_of_the_cations": 0.167, "barriers_ev": {"electrons": 1.812, "holes": 0.035}, "r2scan_gap_at_one_k_point_ev": 1.28, "largest_force_left_ev_angstrom": 0.169, "structure_from_learned_potential": {"lattice_angstrom": [[9.567, 5.524, 0.0], [-9.567, 5.524, 0.0], [0.0, 0.0, 47.375]], "sites_fractional": [["Ga", 0.0013, 0.5033, 0.585], ["Ga", 0.1647, 0.8365, 0.5898], ["Ga", 0.0032, 0.0027, 0.5933], ["Ga", 0.1712, 0.3341, 0.591], ["Ga", 0.3337, 0.6654, 0.5938], ["Ga", 0.3365, 0.1681, 0.5912], ["Ga", 0.5027, 0.5005, 0.5917], ["Ga", 0.6696, 0.8333, 0.5918], ["Ga", 0.5028, 0.9993, 0.5914], ["Ga", 0.6653, 0.3327, 0.5919], ["Ga", 0.8386, 0.6759, 0.594], ["Ga", 0.8332, 0.166, 0.5925], ["N", 0.169, 0.6694, 0.5782], ["N", 0.3371, 0.0008, 0.5788], ["N", 0.1686, 0.1674, 0.5776], ["N", 0.336, 0.5018, 0.5789], ["N", 0.4993, 0.8303, 0.5787], ["N", 0.5023, 0.335, 0.5774], ["N", 0.6684, 0.6672, 0.579], ["N", 0.8369, 0.0022, 0.5788], ["N", 0.6685, 0.1683, 0.5785], ["N", 0.833, 0.5026, 0.5796], ["N", 0.001, 0.8377, 0.5771], ["N", 0.001, 0.3343, 0.5797], ["Ga", 0.1692, 0.6688, 0.5365], ["Ga", 0.3344, 0.0008, 0.5372], ["Ga", 0.1664, 0.1656, 0.5371], ["Ga", 0.3343, 0.5006, 0.5375], ["Ga", 0.5, 0.8326, 0.5376], ["Ga", 0.4998, 0.3335, 0.5369], ["Ga", 0.667, 0.6669, 0.5377], ["Ga", 0.8344, 0.9998, 0.5376], ["Ga", 0.6667, 0.1668, 0.5373], ["Ga", 0.8312, 0.5007, 0.5371], ["Ga", 0.9994, 0.8342, 0.5369], ["Ga", 0.9999, 0.3314, 0.5368], ["N", 0.0, 0.5, 0.5239], ["N", 0.1667, 0.8333, 0.5239], ["N", 0.0, 0.0, 0.5239], ["N", 0.1667, 0.3333, 0.5239], ["N", 0.3333, 0.6667, 0.5239], ["N", 0.3333, 0.1667, 0.5239], ["N", 0.5, 0.5, 0.5239], ["N", 0.6667, 0.8333, 0.5239], ["N", 0.5, 0.0, 0.5239], ["N", 0.6667, 0.3333, 0.5239], ["N", 0.8333, 0.6667, 0.5239], ["N", 0.8333, 0.1667, 0.5239], ["Ga", 0.0, 0.5, 0.4826], ["Ga", 0.1667, 0.8333, 0.4826], ["Ga", 0.0, 0.0, 0.4826], ["Ga", 0.1667, 0.3333, 0.4826], ["Ga", 0.3333, 0.6667, 0.4826], ["Ga", 0.3333, 0.1667, 0.4826], ["Ga", 0.5, 0.5, 0.4826], ["Ga", 0.6667, 0.8333, 0.4826], ["Ga", 0.5, 0.0, 0.4826], ["Ga", 0.6667, 0.3333, 0.4826], ["Ga", 0.8333, 0.6667, 0.4826], ["Ga", 0.8333, 0.1667, 0.4826], ["N", 0.1667, 0.6667, 0.4691], ["N", 0.3333, 1.0, 0.4691], ["N", 0.1667, 0.1667, 0.4691], ["N", 0.3333, 0.5, 0.4691], ["N", 0.5, 0.8333, 0.4691], ["N", 0.5, 0.3333, 0.4691], ["N", 0.6667, 0.6667, 0.4691], ["N", 0.8333, 1.0, 0.4691], ["N", 0.6667, 0.1667, 0.4691], ["N", 0.8333, 0.5, 0.4691], ["N", 0.0, 0.8333, 0.4691], ["N", 1.0, 0.3333, 0.4691], ["Ga", 0.1667, 0.6667, 0.4278], ["Ga", 0.3333, 1.0, 0.4278], ["Ga", 0.1667, 0.1667, 0.4278], ["Ga", 0.3333, 0.5, 0.4278], ["Ga", 0.5, 0.8333, 0.4278], ["Ga", 0.5, 0.3333, 0.4278], ["Ga", 0.6667, 0.6667, 0.4278], ["Ga", 0.8333, 1.0, 0.4278], ["Ga", 0.6667, 0.1667, 0.4278], ["Ga", 0.8333, 0.5, 0.4278], ["Ga", 0.0, 0.8333, 0.4278], ["Ga", 1.0, 0.3333, 0.4278], ["N", 0.0, 0.5, 0.4143], ["N", 0.1667, 0.8333, 0.4143], ["N", 0.0, 0.0, 0.4143], ["N", 0.1667, 0.3333, 0.4143], ["N", 0.3333, 0.6667, 0.4143], ["N", 0.3333, 0.1667, 0.4143], ["N", 0.5, 0.5, 0.4143], ["N", 0.6667, 0.8333, 0.4143], ["N", 0.5, 0.0, 0.4143], ["N", 0.6667, 0.3333, 0.4143], ["N", 0.8333, 0.6667, 0.4143], ["N", 0.8333, 0.1667, 0.4143], ["Ga", 0.0, 0.5, 0.373], ["Ga", 0.1667, 0.8333, 0.373], ["Ga", 0.0, 0.0, 0.373], ["Ga", 0.1667, 0.3333, 0.373], ["Ga", 0.3333, 0.6667, 0.373], ["Ga", 0.3333, 0.1667, 0.373], ["Ga", 0.5, 0.5, 0.373], ["Ga", 0.6667, 0.8333, 0.373], ["Ga", 0.5, 0.0, 0.373], ["Ga", 0.6667, 0.3333, 0.373], ["Ga", 0.8333, 0.6667, 0.373], ["Ga", 0.8333, 0.1667, 0.373], ["N", 0.1667, 0.6667, 0.3595], ["N", 0.3333, 1.0, 0.3595], ["N", 0.1667, 0.1667, 0.3595], ["N", 0.3333, 0.5, 0.3595], ["N", 0.5, 0.8333, 0.3595], ["N", 0.5, 0.3333, 0.3595], ["N", 0.6667, 0.6667, 0.3595], ["N", 0.8333, 1.0, 0.3595], ["N", 0.6667, 0.1667, 0.3595], ["N", 0.8333, 0.5, 0.3595], ["N", 0.0, 0.8333, 0.3595], ["N", 1.0, 0.3333, 0.3595], ["H", 0.3333, 1.0, 0.3379], ["H", 0.1667, 0.1667, 0.3379], ["H", 0.3333, 0.5, 0.3379], ["H", 0.5, 0.8333, 0.3379], ["H", 0.6667, 0.6667, 0.3379], ["H", 0.6667, 0.1667, 0.3379], ["H", 0.8333, 0.5, 0.3379], ["H", 0.0, 0.8333, 0.3379], ["H", 1.0, 0.3333, 0.3379], ["Ga", 0.0051, 0.5006, 0.0003], ["Ga", 0.1695, 0.8352, 0.0011], ["Ga", 0.0017, 0.0145, 0.9995], ["Ga", 0.1496, 0.3108, 0.0], ["Ga", 0.3345, 0.6632, 0.0049], ["Ga", 0.3376, 0.1613, 0.0006], ["Ga", 0.499, 0.4899, 0.0014], ["Ga", 0.6632, 0.8244, 1.0], ["Ga", 0.5052, 0.9969, 0.0002], ["Ga", 0.6694, 0.3252, 0.9979], ["Ga", 0.8294, 0.6602, 0.9997], ["Ga", 0.8533, 0.1646, 0.0001], ["N", 0.1665, 0.6666, 0.015], ["N", 0.3375, 0.9949, 0.0145], ["N", 0.1747, 0.1628, 0.0154], ["N", 0.327, 0.4869, 0.0116], ["N", 0.5021, 0.8308, 0.0145], ["N", 0.5057, 0.3282, 0.0141], ["N", 0.6642, 0.6592, 0.0138], ["N", 0.8272, 0.9892, 0.0147], ["N", 0.6788, 0.1647, 0.012], ["N", 0.8353, 0.4959, 0.0123], ["N", 0.9977, 0.8359, 0.0101], ["N", 0.0025, 0.3379, 0.0149], ["Ga", 0.1657, 0.6665, 0.0557], ["Ga", 0.3341, 0.9996, 0.0552], ["Ga", 0.1681, 0.1661, 0.0557], ["Ga", 0.3322, 0.4967, 0.0547], ["Ga", 0.5017, 0.8347, 0.0555], ["Ga", 0.5009, 0.3321, 0.0549], ["Ga", 0.6667, 0.6663, 0.055], ["Ga", 0.8323, 0.9986, 0.0553], ["Ga", 0.6689, 0.1672, 0.0541], ["Ga", 0.8331, 0.4986, 0.0543], ["Ga", 0.9995, 0.8343, 0.0539], ["Ga", 0.0002, 0.3342, 0.0556], ["N", 0.0, 0.5, 0.0683], ["N", 0.1667, 0.8333, 0.0683], ["N", 0.0, 0.0, 0.0683], ["N", 0.1667, 0.3333, 0.0683], ["N", 0.3333, 0.6667, 0.0683], ["N", 0.3333, 0.1667, 0.0683], ["N", 0.5, 0.5, 0.0683], ["N", 0.6667, 0.8333, 0.0683], ["N", 0.5, 0.0, 0.0683], ["N", 0.6667, 0.3333, 0.0683], ["N", 0.8333, 0.6667, 0.0683], ["N", 0.8333, 0.1667, 0.0683], ["Ga", 0.0, 0.5, 0.1096], ["Ga", 0.1667, 0.8333, 0.1096], ["Ga", 0.0, 0.0, 0.1096], ["Ga", 0.1667, 0.3333, 0.1096], ["Ga", 0.3333, 0.6667, 0.1096], ["Ga", 0.3333, 0.1667, 0.1096], ["Ga", 0.5, 0.5, 0.1096], ["Ga", 0.6667, 0.8333, 0.1096], ["Ga", 0.5, 0.0, 0.1096], ["Ga", 0.6667, 0.3333, 0.1096], ["Ga", 0.8333, 0.6667, 0.1096], ["Ga", 0.8333, 0.1667, 0.1096], ["N", 0.1667, 0.6667, 0.1232], ["N", 0.3333, 1.0, 0.1232], ["N", 0.1667, 0.1667, 0.1232], ["N", 0.3333, 0.5, 0.1232], ["N", 0.5, 0.8333, 0.1232], ["N", 0.5, 0.3333, 0.1232], ["N", 0.6667, 0.6667, 0.1232], ["N", 0.8333, 1.0, 0.1232], ["N", 0.6667, 0.1667, 0.1232], ["N", 0.8333, 0.5, 0.1232], ["N", 0.0, 0.8333, 0.1232], ["N", 1.0, 0.3333, 0.1232], ["Ga", 0.1667, 0.6667, 0.1645], ["Ga", 0.3333, 1.0, 0.1645], ["Ga", 0.1667, 0.1667, 0.1645], ["Ga", 0.3333, 0.5, 0.1645], ["Ga", 0.5, 0.8333, 0.1645], ["Ga", 0.5, 0.3333, 0.1645], ["Ga", 0.6667, 0.6667, 0.1645], ["Ga", 0.8333, 1.0, 0.1645], ["Ga", 0.6667, 0.1667, 0.1645], ["Ga", 0.8333, 0.5, 0.1645], ["Ga", 0.0, 0.8333, 0.1645], ["Ga", 1.0, 0.3333, 0.1645], ["N", 0.0, 0.5, 0.178], ["N", 0.1667, 0.8333, 0.178], ["N", 0.0, 0.0, 0.178], ["N", 0.1667, 0.3333, 0.178], ["N", 0.3333, 0.6667, 0.178], ["N", 0.3333, 0.1667, 0.178], ["N", 0.5, 0.5, 0.178], ["N", 0.6667, 0.8333, 0.178], ["N", 0.5, 0.0, 0.178], ["N", 0.6667, 0.3333, 0.178], ["N", 0.8333, 0.6667, 0.178], ["N", 0.8333, 0.1667, 0.178], ["Ga", 0.0, 0.5, 0.2193], ["Ga", 0.1667, 0.8333, 0.2193], ["Ga", 0.0, 0.0, 0.2193], ["Ga", 0.1667, 0.3333, 0.2193], ["Ga", 0.3333, 0.6667, 0.2193], ["Ga", 0.3333, 0.1667, 0.2193], ["Ga", 0.5, 0.5, 0.2193], ["Ga", 0.6667, 0.8333, 0.2193], ["Ga", 0.5, 0.0, 0.2193], ["Ga", 0.6667, 0.3333, 0.2193], ["Ga", 0.8333, 0.6667, 0.2193], ["Ga", 0.8333, 0.1667, 0.2193], ["N", 0.1667, 0.6667, 0.2328], ["N", 0.3333, 1.0, 0.2328], ["N", 0.1667, 0.1667, 0.2328], ["N", 0.3333, 0.5, 0.2328], ["N", 0.5, 0.8333, 0.2328], ["N", 0.5, 0.3333, 0.2328], ["N", 0.6667, 0.6667, 0.2328], ["N", 0.8333, 1.0, 0.2328], ["N", 0.6667, 0.1667, 0.2328], ["N", 0.8333, 0.5, 0.2328], ["N", 0.0, 0.8333, 0.2328], ["N", 1.0, 0.3333, 0.2328], ["H", 0.3333, 1.0, 0.2543], ["H", 0.1667, 0.1667, 0.2543], ["H", 0.3333, 0.5, 0.2543], ["H", 0.5, 0.8333, 0.2543], ["H", 0.6667, 0.6667, 0.2543], ["H", 0.6667, 0.1667, 0.2543], ["H", 0.8333, 0.5, 0.2543], ["H", 0.0, 0.8333, 0.2543], ["H", 1.0, 0.3333, 0.2543], ["O", 0.9882, 0.9474, 0.9256], ["O", 0.852, 0.2331, 0.9204], ["O", 0.5762, 0.6097, 0.8741], ["Si", 0.5717, 0.7616, 0.8689], ["Pr", 0.3581, 0.8906, 0.8874], ["Si", 0.692, 0.5605, 0.8803], ["N", 0.0211, 0.0085, 0.7903], ["N", 0.7454, 0.0963, 0.7718], ["Pr", 0.345, 0.2068, 0.7102], ["O", 0.6758, 0.8582, 0.6307], ["N", 0.8753, 0.1872, 0.8431], ["O", 0.3681, 0.9916, 0.7476], ["Pr", 0.6957, 0.4061, 0.7608], ["Pr", 0.6983, 0.275, 0.8981], ["N", 0.4746, 0.8619, 0.7826], ["N", 0.8992, 0.7977, 0.7476], ["N", 0.3433, 0.1943, 0.6311], ["Si", 0.738, 0.7588, 0.7369], ["Si", 0.2601, 0.6306, 0.8419], ["N", 0.0051, 0.1626, 0.9718], ["O", 0.3964, 0.0101, 0.6945], ["O", 0.218, 0.6814, 0.9191], ["O", 0.1529, 0.8769, 0.8925], ["N", 0.7397, 0.5556, 0.8073], ["Pr", 0.3058, 0.8303, 0.6611], ["O", 0.1612, 0.6183, 0.6864], ["O", 0.0115, 0.8015, 0.8284], ["Pr", 0.9358, 0.5658, 0.8442], ["Pr", 0.7108, 0.6275, 0.6684], ["Pr", 0.272, 0.5027, 0.6708], ["O", 0.5129, 0.4835, 0.6312], ["O", 0.9232, 0.2218, 0.7075], ["O", 0.4275, 0.349, 0.7575], ["Si", 0.4827, 0.1457, 0.9489], ["N", 0.3409, 0.146, 0.9615], ["O", 0.4705, 0.1178, 0.9147], ["Pr", 0.2658, 0.1831, 0.7984], ["Si", 0.019, 0.8506, 0.6448], ["Pr", 0.9652, 0.2735, 0.7551], ["N", 0.6979, 0.8783, 0.8459], ["O", 0.5176, 0.028, 0.9617], ["O", 0.3334, 0.682, 0.9658], ["Si", 0.6265, 0.9401, 0.76], ["Si", 0.5982, 0.8616, 0.6977], ["Pr", 0.9799, 0.7328, 0.9223], ["N", 0.7206, 0.816, 0.7052], ["N", 0.3967, 0.6866, 0.8643], ["N", 0.1225, 0.467, 0.8525], ["O", 0.1636, 0.798, 0.9621], ["O", 0.8448, 0.698, 0.878], ["N", 0.0445, 0.0174, 0.6334], ["O", 0.0548, 0.5232, 0.9605], ["O", 0.803, 0.1428, 0.6312], ["Si", 0.1941, 0.674, 0.953], ["Si", 0.4991, 0.3317, 0.6423], ["O", 0.657, 0.5029, 0.914], ["O", 0.1493, 0.2771, 0.8232], ["Pr", 0.0398, 0.9784, 0.8702], ["O", 0.4627, 0.7417, 0.6819], ["N", 0.5928, 0.2192, 0.7256], ["O", 0.2428, 0.7049, 0.7631], ["O", 0.3721, 0.4529, 0.7133], ["Si", 0.3302, 0.8738, 0.7711], ["Si", 0.775, 0.0419, 0.8629], ["O", 0.6371, 0.3284, 0.6306], ["Pr", 0.8104, 0.7977, 0.8063], ["Si", 0.1875, 0.1786, 0.6416], ["Si", 0.3616, 0.6781, 0.7802], ["Pr", 0.1901, 0.1769, 0.9337], ["O", 0.3009, 0.6446, 0.6316], ["O", 0.2406, 0.9083, 0.7931], ["O", 0.2522, 0.0283, 0.8386], ["O", 0.627, 0.5857, 0.7396], ["O", 0.3079, 0.6042, 0.81], ["Si", 0.6101, 0.4164, 0.8247], ["Si", 0.4946, 0.0464, 0.7223], ["Si", 0.6507, 0.4739, 0.9488], ["O", 0.1686, 0.3102, 0.6297], ["O", 0.597, 0.8263, 0.9014], ["O", 0.5224, 0.9847, 0.6307], ["Pr", 0.7765, 0.3034, 0.6922], ["N", 0.1035, 0.093, 0.733], ["N", 0.2122, 0.753, 0.8413], ["O", 0.5183, 0.3542, 0.6759], ["O", 0.5934, 0.2763, 0.8066], ["O", 0.6516, 0.81, 0.9614], ["O", 0.52, 0.4889, 0.9611], ["O", 0.1504, 0.8398, 0.6287], ["O", 0.8182, 0.5306, 0.6935], ["Pr", 0.0231, 0.6794, 0.7137], ["O", 0.4476, 0.3837, 0.8251], ["O", 0.4076, 0.5866, 0.7619], ["N", 0.6643, 0.4232, 0.8597], ["O", 0.9189, 0.5049, 0.893], ["O", 0.1922, 0.2118, 0.6754], ["Pr", 0.059, 0.4202, 0.908], ["O", 0.2052, 0.1885, 0.8849], ["Si", 0.1814, 0.8707, 0.8261], ["Pr", 0.6645, 0.1157, 0.8149], ["Pr", 0.9595, 0.0387, 0.6909], ["Si", 0.0281, 0.3208, 0.8297], ["O", 0.6771, 0.9994, 0.6756], ["Pr", 0.8049, 0.0049, 0.9338], ["Si", 0.4521, 0.4925, 0.7428], ["O", 0.6369, 0.0636, 0.8698], ["O", 0.8735, 0.0375, 0.8875], ["O", 0.2776, 0.4261, 0.9159], ["O", 0.6783, 0.8224, 0.7621], ["O", 0.8913, 0.4262, 0.7402], ["O", 0.9732, 0.3715, 0.8023], ["Pr", 0.3215, 0.3984, 0.8638], ["Pr", 0.4661, 0.6386, 0.9319], ["N", 0.8653, 0.7169, 0.6321], ["Si", 0.6697, 0.9948, 0.6409], ["Si", 0.0139, 0.9689, 0.7565], ["N", 0.5636, 0.936, 0.7264], ["N", 0.6355, 0.3156, 0.956], ["O", 0.7958, 0.6076, 0.9607], ["N", 0.0307, 0.8452, 0.6803]]}, "structure_after_r2scan": {"lattice_angstrom": [[9.567, 5.524, 0.0], [-9.567, 5.524, 0.0], [0.0, 0.0, 47.375]], "sites_fractional": [["Ga", 0.9993, 0.503, 0.5861], ["Ga", 0.1615, 0.836, 0.5903], ["Ga", 0.0, 0.0021, 0.5938], ["Ga", 0.1681, 0.334, 0.5915], ["Ga", 0.3301, 0.6647, 0.5947], ["Ga", 0.3328, 0.1679, 0.5919], ["Ga", 0.5005, 0.4995, 0.5924], ["Ga", 0.666, 0.8317, 0.5921], ["Ga", 0.4985, 0.9976, 0.5918], ["Ga", 0.6618, 0.3307, 0.5926], ["Ga", 0.8358, 0.6758, 0.5951], ["Ga", 0.829, 0.1635, 0.5926], ["N", 0.1663, 0.6693, 0.5783], ["N", 0.3341, 0.0008, 0.5789], ["N", 0.1655, 0.1671, 0.5778], ["N", 0.3339, 0.5015, 0.5793], ["N", 0.4961, 0.8293, 0.5788], ["N", 0.4995, 0.3342, 0.5777], ["N", 0.6657, 0.666, 0.5792], ["N", 0.8338, 0.0005, 0.5788], ["N", 0.6648, 0.1668, 0.5786], ["N", 0.8303, 0.5015, 0.5801], ["N", 0.9979, 0.8372, 0.5774], ["N", 0.9975, 0.333, 0.5797], ["Ga", 0.1688, 0.6687, 0.5369], ["Ga", 0.3341, 0.0009, 0.5376], ["Ga", 0.1661, 0.1656, 0.5374], ["Ga", 0.3343, 0.5008, 0.538], ["Ga", 0.4995, 0.8324, 0.5379], ["Ga", 0.4995, 0.3335, 0.5373], ["Ga", 0.6667, 0.6667, 0.5381], ["Ga", 0.8341, 0.9995, 0.5379], ["Ga", 0.6661, 0.1666, 0.5376], ["Ga", 0.8309, 0.5008, 0.5376], ["Ga", 0.999, 0.8342, 0.5373], ["Ga", 0.9995, 0.3315, 0.5371], ["N", 0.0, 0.5, 0.5239], ["N", 0.1667, 0.8333, 0.5239], ["N", 0.0, 0.0, 0.5239], ["N", 0.1667, 0.3333, 0.5239], ["N", 0.3333, 0.6667, 0.5239], ["N", 0.3333, 0.1667, 0.5239], ["N", 0.5, 0.5, 0.5239], ["N", 0.6667, 0.8333, 0.5239], ["N", 0.5, 0.0, 0.5239], ["N", 0.6667, 0.3333, 0.5239], ["N", 0.8333, 0.6667, 0.5239], ["N", 0.8333, 0.1667, 0.5239], ["Ga", 0.0, 0.5, 0.4826], ["Ga", 0.1667, 0.8333, 0.4826], ["Ga", 0.0, 0.0, 0.4826], ["Ga", 0.1667, 0.3333, 0.4826], ["Ga", 0.3333, 0.6667, 0.4826], ["Ga", 0.3333, 0.1667, 0.4826], ["Ga", 0.5, 0.5, 0.4826], ["Ga", 0.6667, 0.8333, 0.4826], ["Ga", 0.5, 0.0, 0.4826], ["Ga", 0.6667, 0.3333, 0.4826], ["Ga", 0.8333, 0.6667, 0.4826], ["Ga", 0.8333, 0.1667, 0.4826], ["N", 0.1667, 0.6667, 0.4691], ["N", 0.3333, 1.0, 0.4691], ["N", 0.1667, 0.1667, 0.4691], ["N", 0.3333, 0.5, 0.4691], ["N", 0.5, 0.8333, 0.4691], ["N", 0.5, 0.3333, 0.4691], ["N", 0.6667, 0.6667, 0.4691], ["N", 0.8333, 1.0, 0.4691], ["N", 0.6667, 0.1667, 0.4691], ["N", 0.8333, 0.5, 0.4691], ["N", 0.0, 0.8333, 0.4691], ["N", 1.0, 0.3333, 0.4691], ["Ga", 0.1667, 0.6667, 0.4278], ["Ga", 0.3333, 1.0, 0.4278], ["Ga", 0.1667, 0.1667, 0.4278], ["Ga", 0.3333, 0.5, 0.4278], ["Ga", 0.5, 0.8333, 0.4278], ["Ga", 0.5, 0.3333, 0.4278], ["Ga", 0.6667, 0.6667, 0.4278], ["Ga", 0.8333, 1.0, 0.4278], ["Ga", 0.6667, 0.1667, 0.4278], ["Ga", 0.8333, 0.5, 0.4278], ["Ga", 0.0, 0.8333, 0.4278], ["Ga", 1.0, 0.3333, 0.4278], ["N", 0.0, 0.5, 0.4143], ["N", 0.1667, 0.8333, 0.4143], ["N", 0.0, 0.0, 0.4143], ["N", 0.1667, 0.3333, 0.4143], ["N", 0.3333, 0.6667, 0.4143], ["N", 0.3333, 0.1667, 0.4143], ["N", 0.5, 0.5, 0.4143], ["N", 0.6667, 0.8333, 0.4143], ["N", 0.5, 0.0, 0.4143], ["N", 0.6667, 0.3333, 0.4143], ["N", 0.8333, 0.6667, 0.4143], ["N", 0.8333, 0.1667, 0.4143], ["Ga", 0.0, 0.5, 0.373], ["Ga", 0.1667, 0.8333, 0.373], ["Ga", 0.0, 0.0, 0.373], ["Ga", 0.1667, 0.3333, 0.373], ["Ga", 0.3333, 0.6667, 0.373], ["Ga", 0.3333, 0.1667, 0.373], ["Ga", 0.5, 0.5, 0.373], ["Ga", 0.6667, 0.8333, 0.373], ["Ga", 0.5, 0.0, 0.373], ["Ga", 0.6667, 0.3333, 0.373], ["Ga", 0.8333, 0.6667, 0.373], ["Ga", 0.8333, 0.1667, 0.373], ["N", 0.1667, 0.6667, 0.3595], ["N", 0.3333, 1.0, 0.3595], ["N", 0.1667, 0.1667, 0.3595], ["N", 0.3333, 0.5, 0.3595], ["N", 0.5, 0.8333, 0.3595], ["N", 0.5, 0.3333, 0.3595], ["N", 0.6667, 0.6667, 0.3595], ["N", 0.8333, 1.0, 0.3595], ["N", 0.6667, 0.1667, 0.3595], ["N", 0.8333, 0.5, 0.3595], ["N", 0.0, 0.8333, 0.3595], ["N", 1.0, 0.3333, 0.3595], ["H", 0.3333, 1.0, 0.3379], ["H", 0.1667, 0.1667, 0.3379], ["H", 0.3333, 0.5, 0.3379], ["H", 0.5, 0.8333, 0.3379], ["H", 0.6667, 0.6667, 0.3379], ["H", 0.6667, 0.1667, 0.3379], ["H", 0.8333, 0.5, 0.3379], ["H", 0.0, 0.8333, 0.3379], ["H", 1.0, 0.3333, 0.3379], ["Ga", 0.0051, 0.504, 0.9997], ["Ga", 0.1678, 0.8389, 0.0012], ["Ga", 0.0, 0.0182, 0.9992], ["Ga", 0.1476, 0.3142, 0.9998], ["Ga", 0.3343, 0.6679, 0.0039], ["Ga", 0.3361, 0.1651, 0.0001], ["Ga", 0.4986, 0.4944, 0.0014], ["Ga", 0.6649, 0.8302, 0.999], ["Ga", 0.5041, 0.0014, 0.9998], ["Ga", 0.6688, 0.3299, 0.9971], ["Ga", 0.8296, 0.6643, 0.9994], ["Ga", 0.852, 0.1672, 0.9994], ["N", 0.1664, 0.6699, 0.0148], ["N", 0.3364, 0.9985, 0.0144], ["N", 0.1732, 0.1664, 0.0154], ["N", 0.3264, 0.4915, 0.0115], ["N", 0.5022, 0.8348, 0.0141], ["N", 0.5053, 0.3321, 0.014], ["N", 0.6645, 0.664, 0.0137], ["N", 0.827, 0.9933, 0.0149], ["N", 0.6783, 0.1692, 0.0117], ["N", 0.8353, 0.4994, 0.012], ["N", 0.9966, 0.8392, 0.0106], ["N", 0.0011, 0.3409, 0.0149], ["Ga", 0.1657, 0.6668, 0.0555], ["Ga", 0.3341, 0.0001, 0.0549], ["Ga", 0.168, 0.1665, 0.0555], ["Ga", 0.3318, 0.4974, 0.0544], ["Ga", 0.5018, 0.8352, 0.055], ["Ga", 0.5009, 0.3326, 0.0546], ["Ga", 0.6668, 0.6672, 0.0547], ["Ga", 0.8321, 0.9989, 0.0552], ["Ga", 0.6691, 0.1679, 0.0536], ["Ga", 0.833, 0.4989, 0.0539], ["Ga", 0.999, 0.8348, 0.0538], ["Ga", 0.9998, 0.3344, 0.0554], ["N", 0.0, 0.5, 0.0683], ["N", 0.1667, 0.8333, 0.0683], ["N", 0.0, 0.0, 0.0683], ["N", 0.1667, 0.3333, 0.0683], ["N", 0.3333, 0.6667, 0.0683], ["N", 0.3333, 0.1667, 0.0683], ["N", 0.5, 0.5, 0.0683], ["N", 0.6667, 0.8333, 0.0683], ["N", 0.5, 0.0, 0.0683], ["N", 0.6667, 0.3333, 0.0683], ["N", 0.8333, 0.6667, 0.0683], ["N", 0.8333, 0.1667, 0.0683], ["Ga", 0.0, 0.5, 0.1096], ["Ga", 0.1667, 0.8333, 0.1096], ["Ga", 0.0, 0.0, 0.1096], ["Ga", 0.1667, 0.3333, 0.1096], ["Ga", 0.3333, 0.6667, 0.1096], ["Ga", 0.3333, 0.1667, 0.1096], ["Ga", 0.5, 0.5, 0.1096], ["Ga", 0.6667, 0.8333, 0.1096], ["Ga", 0.5, 0.0, 0.1096], ["Ga", 0.6667, 0.3333, 0.1096], ["Ga", 0.8333, 0.6667, 0.1096], ["Ga", 0.8333, 0.1667, 0.1096], ["N", 0.1667, 0.6667, 0.1232], ["N", 0.3333, 1.0, 0.1232], ["N", 0.1667, 0.1667, 0.1232], ["N", 0.3333, 0.5, 0.1232], ["N", 0.5, 0.8333, 0.1232], ["N", 0.5, 0.3333, 0.1232], ["N", 0.6667, 0.6667, 0.1232], ["N", 0.8333, 1.0, 0.1232], ["N", 0.6667, 0.1667, 0.1232], ["N", 0.8333, 0.5, 0.1232], ["N", 0.0, 0.8333, 0.1232], ["N", 1.0, 0.3333, 0.1232], ["Ga", 0.1667, 0.6667, 0.1645], ["Ga", 0.3333, 1.0, 0.1645], ["Ga", 0.1667, 0.1667, 0.1645], ["Ga", 0.3333, 0.5, 0.1645], ["Ga", 0.5, 0.8333, 0.1645], ["Ga", 0.5, 0.3333, 0.1645], ["Ga", 0.6667, 0.6667, 0.1645], ["Ga", 0.8333, 1.0, 0.1645], ["Ga", 0.6667, 0.1667, 0.1645], ["Ga", 0.8333, 0.5, 0.1645], ["Ga", 0.0, 0.8333, 0.1645], ["Ga", 1.0, 0.3333, 0.1645], ["N", 0.0, 0.5, 0.178], ["N", 0.1667, 0.8333, 0.178], ["N", 0.0, 0.0, 0.178], ["N", 0.1667, 0.3333, 0.178], ["N", 0.3333, 0.6667, 0.178], ["N", 0.3333, 0.1667, 0.178], ["N", 0.5, 0.5, 0.178], ["N", 0.6667, 0.8333, 0.178], ["N", 0.5, 0.0, 0.178], ["N", 0.6667, 0.3333, 0.178], ["N", 0.8333, 0.6667, 0.178], ["N", 0.8333, 0.1667, 0.178], ["Ga", 0.0, 0.5, 0.2193], ["Ga", 0.1667, 0.8333, 0.2193], ["Ga", 0.0, 0.0, 0.2193], ["Ga", 0.1667, 0.3333, 0.2193], ["Ga", 0.3333, 0.6667, 0.2193], ["Ga", 0.3333, 0.1667, 0.2193], ["Ga", 0.5, 0.5, 0.2193], ["Ga", 0.6667, 0.8333, 0.2193], ["Ga", 0.5, 0.0, 0.2193], ["Ga", 0.6667, 0.3333, 0.2193], ["Ga", 0.8333, 0.6667, 0.2193], ["Ga", 0.8333, 0.1667, 0.2193], ["N", 0.1667, 0.6667, 0.2328], ["N", 0.3333, 1.0, 0.2328], ["N", 0.1667, 0.1667, 0.2328], ["N", 0.3333, 0.5, 0.2328], ["N", 0.5, 0.8333, 0.2328], ["N", 0.5, 0.3333, 0.2328], ["N", 0.6667, 0.6667, 0.2328], ["N", 0.8333, 1.0, 0.2328], ["N", 0.6667, 0.1667, 0.2328], ["N", 0.8333, 0.5, 0.2328], ["N", 0.0, 0.8333, 0.2328], ["N", 1.0, 0.3333, 0.2328], ["H", 0.3333, 1.0, 0.2543], ["H", 0.1667, 0.1667, 0.2543], ["H", 0.3333, 0.5, 0.2543], ["H", 0.5, 0.8333, 0.2543], ["H", 0.6667, 0.6667, 0.2543], ["H", 0.6667, 0.1667, 0.2543], ["H", 0.8333, 0.5, 0.2543], ["H", 0.0, 0.8333, 0.2543], ["H", 1.0, 0.3333, 0.2543], ["O", 0.9913, 0.9713, 0.9222], ["O", 0.8529, 0.245, 0.9191], ["O", 0.5669, 0.6252, 0.8746], ["Si", 0.5624, 0.7779, 0.8685], ["Pr", 0.3527, 0.9004, 0.8866], ["Si", 0.6824, 0.5751, 0.881], ["N", 0.0057, 0.0205, 0.7903], ["N", 0.7186, 0.0922, 0.7738], ["Pr", 0.329, 0.2086, 0.7116], ["O", 0.6647, 0.8519, 0.6308], ["N", 0.852, 0.2093, 0.8384], ["O", 0.3129, 0.942, 0.7398], ["Pr", 0.6697, 0.4049, 0.7634], ["Pr", 0.6939, 0.2862, 0.8968], ["N", 0.4464, 0.8586, 0.7803], ["N", 0.8846, 0.8011, 0.7495], ["N", 0.3359, 0.1962, 0.6315], ["Si", 0.7231, 0.759, 0.7383], ["Si", 0.2521, 0.6398, 0.8419], ["N", 0.0006, 0.1648, 0.9717], ["O", 0.4082, 0.0277, 0.6901], ["O", 0.2099, 0.6964, 0.9187], ["O", 0.144, 0.8811, 0.8891], ["N", 0.7372, 0.563, 0.8094], ["Pr", 0.2905, 0.827, 0.6624], ["O", 0.1494, 0.6206, 0.6882], ["O", 0.0071, 0.8238, 0.8293], ["Pr", 0.9279, 0.5915, 0.8462], ["Pr", 0.6938, 0.6265, 0.6687], ["Pr", 0.2551, 0.5023, 0.672], ["O", 0.5125, 0.4831, 0.6318], ["O", 0.9039, 0.2242, 0.7048], ["O", 0.4004, 0.3494, 0.7587], ["Si", 0.4806, 0.1554, 0.9484], ["N", 0.3374, 0.1535, 0.9611], ["O", 0.4717, 0.1255, 0.9144], ["Pr", 0.2457, 0.1994, 0.7998], ["Si", 0.0137, 0.8514, 0.6456], ["Pr", 0.9362, 0.2561, 0.7547], ["N", 0.6805, 0.892, 0.8439], ["O", 0.515, 0.0385, 0.9619], ["O", 0.3331, 0.6924, 0.9648], ["Si", 0.605, 0.9386, 0.7601], ["Si", 0.5855, 0.8587, 0.6978], ["Pr", 0.9809, 0.7499, 0.9206], ["N", 0.7077, 0.812, 0.7057], ["N", 0.385, 0.7012, 0.866], ["N", 0.1132, 0.4737, 0.8517], ["O", 0.155, 0.8019, 0.9624], ["O", 0.8349, 0.713, 0.8783], ["N", 0.0374, 0.018, 0.634], ["O", 0.0566, 0.5287, 0.9603], ["O", 0.7932, 0.1349, 0.6308], ["Si", 0.1911, 0.6826, 0.9525], ["Si", 0.4934, 0.3285, 0.6431], ["O", 0.6467, 0.5205, 0.9148], ["O", 0.1255, 0.2427, 0.8369], ["Pr", 0.0547, 0.0137, 0.8691], ["O", 0.4492, 0.7388, 0.6821], ["N", 0.5486, 0.204, 0.7315], ["O", 0.2049, 0.6878, 0.7673], ["O", 0.3673, 0.4543, 0.7121], ["Si", 0.297, 0.8609, 0.7689], ["Si", 0.7678, 0.0621, 0.8592], ["O", 0.6285, 0.3211, 0.6309], ["Pr", 0.8009, 0.8088, 0.8067], ["Si", 0.1799, 0.1801, 0.6422], ["Si", 0.338, 0.6734, 0.7808], ["Pr", 0.1907, 0.1974, 0.9343], ["O", 0.2875, 0.642, 0.632], ["O", 0.2244, 0.9192, 0.7904], ["O", 0.255, 0.0443, 0.836], ["O", 0.6096, 0.5855, 0.7422], ["O", 0.3156, 0.612, 0.812], ["Si", 0.6019, 0.4255, 0.8265], ["Si", 0.4676, 0.0356, 0.7216], ["Si", 0.6498, 0.4864, 0.9488], ["O", 0.1622, 0.3124, 0.6301], ["O", 0.5953, 0.8444, 0.901], ["O", 0.5109, 0.9781, 0.631], ["Pr", 0.7401, 0.2993, 0.6966], ["N", 0.0808, 0.0985, 0.7326], ["N", 0.2075, 0.7649, 0.8385], ["O", 0.5128, 0.3504, 0.6767], ["O", 0.5814, 0.283, 0.8087], ["O", 0.6586, 0.8271, 0.9606], ["O", 0.5199, 0.5029, 0.9616], ["O", 0.1445, 0.8408, 0.6288], ["O", 0.7985, 0.5316, 0.6943], ["Pr", 0.0046, 0.6787, 0.7142], ["O", 0.44, 0.3974, 0.8262], ["O", 0.3804, 0.5859, 0.7602], ["N", 0.6552, 0.4359, 0.8615], ["O", 0.9116, 0.5249, 0.8949], ["O", 0.1812, 0.2139, 0.6757], ["Pr", 0.0551, 0.439, 0.907], ["O", 0.2341, 0.2059, 0.8878], ["Si", 0.1749, 0.8844, 0.8243], ["Pr", 0.6109, 0.0927, 0.8149], ["Pr", 0.944, 0.0447, 0.6899], ["Si", 0.0273, 0.3171, 0.8299], ["O", 0.6694, 0.9939, 0.6755], ["Pr", 0.8081, 0.018, 0.9298], ["Si", 0.4338, 0.4942, 0.7431], ["O", 0.6267, 0.0772, 0.8688], ["O", 0.8746, 0.0614, 0.8823], ["O", 0.2721, 0.4425, 0.9171], ["O", 0.6598, 0.8229, 0.7628], ["O", 0.8577, 0.4145, 0.7411], ["O", 0.0494, 0.3588, 0.7967], ["Pr", 0.3181, 0.4139, 0.8656], ["Pr", 0.4703, 0.6533, 0.9313], ["N", 0.8588, 0.7177, 0.6331], ["Si", 0.6587, 0.9893, 0.6411], ["Si", 0.9979, 0.9755, 0.7568], ["N", 0.5514, 0.938, 0.7258], ["N", 0.6329, 0.3265, 0.9555], ["O", 0.7979, 0.6178, 0.9604], ["N", 0.0349, 0.8498, 0.6809]]}, "definitions": "The barrier for holes is the channel's valence edge less the insulator's, and that for electrons is the insulator's conduction edge less the channel's. By our own rule, the glass's valence edge passes over one filled level for every 20 anions, which in oxides usually puts it 0.2 to 0.7 eV under the highest, and with nitrogen can put it further. Its conduction edge passes over up to as many empty levels that are spread over fewer than ten atoms.", "run_times": ["r²SCAN and HSE06 on the channel's crystal in our DFT code (4 atoms): 11 s on 16 vCPUs (Intel Xeon).", "melt, quench and vibrations of the glass with PET-MAD, 6 runs (106 atoms): 2,339 to 2,824 s each on 4 vCPUs (AMD EPYC).", "r²SCAN relaxation of the glass in our DFT code, 6 runs (106 atoms): 173 to 941 s each on 16 vCPUs (AMD EPYC, Intel Xeon).", "levels of the glass in our DFT code, once with HSE06 and twice with dielectric-dependent PBE0, 6 runs (106 atoms): 170 to 222 s each on 16 vCPUs (AMD EPYC).", "melt and quench of the insulator on the channel with PET-MAD, 10 runs (287 atoms): 874 to 1,986 s each on 16 vCPUs (AMD EPYC, Intel Xeon).", "r²SCAN relaxation of the stack in our DFT code, 10 runs (377 atoms): 441 to 868 s each on 16 vCPUs (AMD EPYC)."]}